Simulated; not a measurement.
{"series": "The resistance of the Σ41 (338)[1-10] symmetric tilt boundary in cubic conductors", "what_changes": "the conductor, and with it any crystal structure and the boundary's lowest form, such as which element lies on its plane", "about": "These values are gathered from the members' own records, and the series may have further members that aren't given here. A pair of members is compared in the methods that have both. The methods disagree on it if two put it in opposite orders, each by more than any stated margin, and it's otherwise too close to tell if one is within that margin. Signs are counted likewise. A percentage is null where the mean size is within the margin. Agreement between methods doesn't show that they're right.", "quantities": [{"quantity": "the specific resistance at 300 K, in fΩ m²", "methods_and_checks": [{"for": ["Mo (bcc)", "Nb (bcc)"], "about": "Landauer transmission from plane-wave DFT, in r²SCAN, PBEsol and LAK (the meta-GGA of Lebeda, Aschebrock and Kümmel), across one flat, ordered boundary that r²SCAN relaxed from potentials' proposals. The resistance leaves out the perfect crystals' ballistic one. This method missed its lab check. As a share of what measured polycrystals show for each boundary crossed, which is itself uncertain by up to twofold, the median resistance of clean coincidence boundaries was about 90% in Al, 20% in Cu and 20% in Ni. Against less certain measurements it was about 50% in Au and 80% in Mo. Aluminium's coherent twin resisted 9 times as much as in its one measurement, in each of two programs. Earlier studies by this method missed too, as real boundaries in bulk metals resisted more than the calculated ones."}, {"for": ["Ta (bcc)", "W (bcc)"], "about": "Landauer transmission from plane-wave DFT, in r²SCAN, PBEsol, LAK (the meta-GGA of Lebeda, Aschebrock and Kümmel) and PBEsol+SOC (with spin–orbit coupling), across one flat, ordered boundary that r²SCAN relaxed from potentials' proposals. The resistance leaves out the perfect crystals' ballistic one. This method missed its lab check. As a share of what measured polycrystals show for each boundary crossed, which is itself uncertain by up to twofold, the median resistance of clean coincidence boundaries was about 90% in Al, 20% in Cu and 20% in Ni. Against less certain measurements it was about 50% in Au and 80% in Mo. Aluminium's coherent twin resisted 9 times as much as in its one measurement, in each of two programs. Earlier studies by this method missed too, as real boundaries in bulk metals resisted more than the calculated ones."}, {"for": ["V (bcc)"], "about": "The resistance leaves out the perfect crystals' ballistic one. This method missed its lab check. As a share of what measured polycrystals show for each boundary crossed, which is itself uncertain by up to twofold, the median resistance of clean coincidence boundaries was about 90% in Al, 20% in Cu and 20% in Ni. Against less certain measurements it was about 50% in Au and 80% in Mo. Aluminium's coherent twin resisted 9 times as much as in its one measurement, in each of two programs. Earlier studies by this method missed too, as real boundaries in bulk metals resisted more than the calculated ones."}], "members": [{"member": "Mo (bcc)", "note": "In the transmission's longer slab r²SCAN leaves a force of 0.11 eV/Å on a relaxed atom.", "r²SCAN": 0.77, "PBEsol": 0.745, "LAK": 0.8}, {"member": "Nb (bcc)", "note": "In the transmission's longer slab r²SCAN leaves a force of 0.12 eV/Å on a relaxed atom.", "r²SCAN": 0.634, "PBEsol": 0.607, "LAK": 0.661}, {"member": "Ta (bcc)", "note": "The bicrystal in which it was searched was distorted even in its grains' middles, so thicker grains may have another form.", "r²SCAN": 0.763, "PBEsol": 0.701, "LAK": 0.852, "PBEsol+SOC": 0.713}, {"member": "V (bcc)"}, {"member": "W (bcc)", "note": "In the transmission's longer slab r²SCAN leaves a force of 0.11 eV/Å on a relaxed atom.", "r²SCAN": 1.2, "PBEsol": 1.12, "LAK": 1.37, "PBEsol+SOC": 1.41}]}]}